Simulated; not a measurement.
{"formula": "SrSc2F8", "space_group": "C2/m", "property": "point defect", "of": {"defect": "Tm on Sr's site"}, "method": {"name": "HSE06 supercell at one k-point, with the atoms held where r²SCAN left them after a search in PBEsol, and corrected for its size, with the 4f electrons of Tm held in the core, as many as Tm³⁺ has", "program": "VASP 6.6.1, with our DFT code for the band gap and the permittivities, and pydefect 0.10.1 for the correction", "known_error": "This sort of defect wasn't checked systematically, but donors' levels deeper than 0.1 eV were 0.3 eV from measured ones on average, and anion vacancies' 0.5 eV; any level at which the 4f shell of Tm gains or loses an electron is missing, and so is any charge that needs one."}, "notes": ["Charges from +1 to −1 were calculated, in a supercell of 66 atoms whose images lie 9.5 Å apart. There, at one mean-value k-point, away from Γ, VASP relaxed twelve defect structures with PBEsol, and then, with r²SCAN, the best at each charge that the defect held. A relaxation stops, often at its first step in the second functional, once it is predicted to gain under 4 meV more in the first or 8 meV in the second, and that gain is counted. One that runs out of steps may have up to 50 meV left. The size correction (after Kumagai and Oba) uses a static permittivity of 10.9 to 13.7 by axis.", "The remaining notes are on the crystal's structure and ground state.", "The gap of a halide in r²SCAN is typically 25 to 35% too narrow, by our tests."], "caution": "Some of these results are doubtful; see the notes after them.", "structure": {"cell": {"a": 6.547, "b": 9.784, "c": 4.026, "beta": 100.07}, "sites": [["Sr", "2a", 0, 0, 0], ["Sc", "4h", 0, 0.3237, 0.5], ["F", "4g", 0, 0.2593, 0], ["F", "4i", 0.3928, 0, 0.2216], ["F", "8j", 0.1894, 0.1388, 0.5674]], "relaxed_in": "r²SCAN", "starting_structure": "a calculated one from the Alexandria database"}, "values": {"stable_charges": null, "transition_levels": null}, "ground_state": {"method": "r²SCAN", "program": "our DFT code", "energy_above_hull_meV_per_atom": 13, "magnetic_order": "none"}, "notes_on_the_results": {"notes": ["VASP then ran HSE06 on three of the defect's structures and on the perfect cell, with the atoms held. Those are the states that were stable in r²SCAN or might become so, and the hybrid hasn't tested any other charge. The valence-band top is the perfect cell's highest level, moved by r²SCAN's step from its k-point to the true top, and the gap of 8.1 eV is HSE06's by our DFT code.", "Its levels in HSE06 aren't settled, since not every run finished soundly.", "Counting from the valence-band top, the study from r²SCAN's energies, in the same gap, has (+1/0) at 7.25 eV; (0/−1) at 7.82 eV. Not all of that study's levels are settled.", "These further numbers aren't settled. HSE06 has only a state at a charge of +1, and so no level."]}, "run_times": {"this_property": ["Our DFT code, r²SCAN single point (11 atoms, 80 k-points): 13 s on 4 vCPUs (Intel Xeon).", "Our DFT code, HSE06 single point with band energies (11 atoms, 45 k-points, bands at 3 k-points): 24 s on 16 vCPUs (AMD EPYC).", "Our DFT code, r²SCAN single point with band energies (11 atoms, 175 k-points, bands at 4 k-points): 20 s on 4 vCPUs (Intel Xeon).", "Our DFT code, r²SCAN DFPT Γ-point phonons, permittivity and Born charges with their ground state (11 atoms, 80 k-points, further k-points of its own for the field's response): 18 s on 16 vCPUs (AMD EPYC).", "pydefect, finite-size charge corrections, 11 runs: 2 to 3 s each on 4 vCPUs (AMD EPYC), summing to 25 s.", "Its runs, timed or not, include those on the perfect crystal, and the semilocal search for the defect's structures."]}}